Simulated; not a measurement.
{"series": "Substitutional Hf at the perfect screw dislocation (glide set) in diamond-cubic elements", "what_changes": "the host", "about": "These values are gathered from the members' own records, and the series may have further members that aren't given here. A pair of members is compared in the methods that have both. The methods disagree on it if two put it in opposite orders, each by more than any stated margin, and it's otherwise too close to tell if one is within that margin. Signs are counted likewise. A percentage is null where the mean size is within the margin. Agreement between methods doesn't show that they're right.", "quantities": [{"quantity": "the binding energy at the best place found, with the Fermi level at mid-gap unless a note says otherwise, in eV (positive for attraction)", "methods_and_checks": ["Plane-wave PAW DFT, on periodic arrays of dislocations 1 to 4 nm apart. r²SCAN relaxed the structures, and the other methods are single points. This kind of calculation missed its small check against measurements. In Si, r²SCAN binds neutral O 44% and neutral B 90% more strongly than measured, and neutral Au 53% more weakly, though measurements average over sites. A weaker check of sites, mostly against images of nitride alloys, passed with 9 of 10: in eight cases in GaN, AlN and diamond (four from one experiment) r²SCAN puts the solute on the observed side of the core, as its size alone would, and in GaN it picks the dislocation that gathers more Al, but not the one that gathers more Mg. Binding energies in other hosts, and the charge levels, are unchecked."], "members": [{"member": "Si", "r²SCAN": 1.69, "HSE06": 1.72, "dielectric-dependent r²SCAN hybrid": 1.66}, {"member": "Ge", "note": "Its Fermi level is 48% of the way up the gap. In r²SCAN the clean cell would itself take up charge at that Fermi level, so the neutral line isn't the true reference there. Its record lists other doubts.", "r²SCAN": 1.47, "HSE06": 1.58, "dielectric-dependent r²SCAN hybrid": 1.45}], "agreement": {"margin": 0.03, "all methods": {"on_each_member's_sign": {"agree": 2, "disagree": 0}, "on_each_pair's_order": {"agree": 1, "disagree": 0}}, "HSE06 against r²SCAN": {"on_each_member's_sign": {"agree": 2, "disagree": 0}, "on_each_pair's_order": {"agree": 1, "disagree": 0}, "mean_difference": 0.07, "mean_absolute_difference_as_percent_of_the_mean_size": 4.4, "mean_absolute_difference_in_changes_between_members_as_percent_of_their_mean_size": 36.4}, "dielectric-dependent r²SCAN hybrid against r²SCAN": {"on_each_member's_sign": {"agree": 2, "disagree": 0}, "on_each_pair's_order": {"agree": 1, "disagree": 0}, "mean_difference": -0.025, "mean_absolute_difference_as_percent_of_the_mean_size": 1.6, "mean_absolute_difference_in_changes_between_members_as_percent_of_their_mean_size": 4.5}}}]}